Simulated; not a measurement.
{"formula": "Sc6WO12", "space_group": "R-3", "property": "core-level binding energy in X-ray photoemission", "of": {"line": "W 4f7/2"}, "method": {"name": "HSE06 without the valence electrons' spin–orbit coupling, with a core electron taken out of one atom in a supercell of 57 atoms, and the valence electrons relaxed (ΔSCF)", "program": "dft", "known_error": "In our tests without moments, this calculation in HSE06 put 15 measured lines of elements past Ti too low by 0.4 to 2.8 eV, so only differences between one element's crystals should be set against measurements."}, "notes": ["The hole leaves the supercell charged. The DFT code adds 0.49 eV for its periodic images, with the electrons' permittivity of 4.7 to 4.9 that it gives in r²SCAN.", "Counted from the valence band's top, an energy tells as much of that top as of the atom's charge, and a spectrum that is counted from the Fermi level would lie higher.", "The energies are the calculation's own, with no measured line to set their scale. In the supercell, the DFT code's search for a lower state of the electrons was off. Satellites, vibrations and surfaces are left out.", "The remaining notes are on the crystal's structure and ground state.", "In a wide-gap oxide of Ti, V, Nb, Ta, Mo or W, the gap in r²SCAN is typically 0 to 15% below the measured edge of absorption, by our tests."], "values": {"binding_energy_from_the_valence_band_top_eV": 32.61, "counted_from": "the valence band's top"}, "structure": {"cell": {"a": 9.242, "c": 8.728}, "sites": [["Sc", "18f", 0.0331, 0.2498, 0.639], ["W", "3a", 0, 0, 0], ["O", "18f", 0.0243, 0.1847, 0.8796], ["O", "18f", 0.0242, 0.2169, 0.3945]], "relaxed_in": "r²SCAN", "starting_structure": "a calculated one from the Materials Cloud three-dimensional crystals database, as copied in the data set Massive Atomic Diversity"}, "ground_state": {"method": "r²SCAN", "program": "dft", "energy_above_hull_meV_per_atom": 0, "magnetic_order": "none"}, "notes_on_the_results": {"notes": ["The same calculation in plain r²SCAN gives 33.51 eV. Part of that difference is the core's own, and alike in all of the element's crystals."]}, "run_times": {"this_property": ["HSE06 single point (19 atoms, 27 k-points): 21 s on 16 vCPUs (AMD EPYC).", "r²SCAN DFPT permittivity and Born charges with their ground state (19 atoms, 54 k-points, 96-point k-mesh for the field's response in a reduced basis): 1.9 min on 16 vCPUs (AMD EPYC).", "pydefect, image-charge correction: 2 s on 4 vCPUs (AMD EPYC).", "HSE06 ΔSCF core-level binding energy from a ground state and a spin-polarised core-hole run (57 atoms, 9 k-points): 5.0 min on 16 vCPUs (AMD EPYC).", "r²SCAN single point (19 atoms, 27 k-points): 3 s on 4 vCPUs (AMD EPYC).", "r²SCAN ΔSCF core-level binding energy from a ground state and a spin-polarised core-hole run (57 atoms, 9 k-points): 16 s on 16 vCPUs (AMD EPYC).", "Together these used 2.0 vCPU-hours."]}}